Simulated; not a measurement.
{"formula": "Y6PtSe3S2", "space_group": "C2/m", "property": "optical response and colour of a metal", "method": {"name": "r²SCAN", "program": "dft", "known_error": "In our tests on 21 metals, its reflectance near 633 nm missed the measured one by 4 percentage points in the median, but by 19 to 28 in copper, TiN and AuAl₂, and in an earlier test by 38 in VN."}, "notes": ["The spectrum is that of independent particles, without local fields or spin–orbit coupling. The free electrons' damping isn't calculated, but taken as 0.1 eV. The transitions between bands are smeared by 0.1 eV, and their lifetimes, which would smooth peaks and dips, are left out.", "A reflectance is a flat surface's at normal incidence, and the colour is that of its mirror reflection in daylight. They and ε are means over polarisations. The film is free-standing and has that mean ε, and the sunlight is AM1.5G. The sphere is far smaller than the wavelength, and a value for a range is a mean over photon energy. The dip is the lowest clear local minimum from 390 to 750 nm, and its place is only rough.", "The lowest plasmon is taken as the first energy at which ε₁ rises through zero with an ε₂ under 2, or under 5 if that zero is sharp. The strongest peak of energy loss can lie far higher. Over 8 eV ε₁ often grazes zero, so the plasmon can be many eV wide, and another zero could have counted. Its energy hasn't been tested against measurement."], "values": {"unscreened_plasma_energy_of_free_electrons_eV": 2.63, "least_unscreened_plasma_energy_over_polarisations_eV": 1.92, "polarisation_of_plasmon_and_onset": "in the direction in which the crystal conducts best", "lowest_plasmon_eV": 16.57, "interband_onset_eV": null, "reflectance_percent": {"450 nm": 18, "550 nm": 34, "633 nm": 48, "650 nm": 49}, "permittivity_at_633_nm": {"ε1": -2.9, "ε2": 6.9}, "dip_in_reflectance": {"wavelength_nm": 410, "reflectance_percent": 14}, "interband_ε2": {"0.5 eV": 61, "0.75 eV": 35, "1 eV": 27, "1.25 eV": 16, "1.5 eV": 9.0, "2 eV": 6.4, "3 eV": 2.7, "5 eV": 6.2}, "plasmonic_quality_−ε1/ε2_at_633_nm": 0.42, "colour_CIELAB": {"L*": 67, "a*": 5, "b*": 27, "C*": 27}, "sunlight_absorbed_by_an_opaque_piece_percent": 49, "daylight_through_a_10_nm_film_percent": 60, "width_of_hyperbolic_range_eV": 0.0, "absorption_of_a_small_sphere_in_water_um2_per_um3": {"400 to 700 nm": 31, "700 to 1350 nm": 10}, "mean_interband_ε2_from_800_to_2500_nm": 27}, "structure": {"cell": {"a": 17.741, "b": 3.974, "c": 8.176, "beta": 103.77}, "sites": [["Y", "4i", 0.1635, 0, 0.0931], ["Y", "4i", 0.1702, 0, 0.5724], ["Y", "4i", 0.4974, 0, 0.7639], ["Pt", "2a", 0, 0, 0], ["Se", "2c", 0, 0, 0.5], ["Se", "4i", 0.3306, 0, 0.1697], ["S", "4i", 0.3309, 0, 0.6627]], "relaxed_in": "r²SCAN", "starting_structure": "a calculated one from the Alexandria database"}, "ground_state": {"method": "r²SCAN", "program": "dft", "energy_above_hull_meV_per_atom": 14, "magnetic_order": "none"}, "notes_on_the_results": {"notes": ["The free electrons' plasma energy is 2.63 eV (3.1 along b, 2.7 perpendicular to the ab plane and 1.9 along a). The plasmon is given for light polarised in the direction in which the crystal conducts best. That polarisation's ε₁ first rises through zero at 2.48 eV, but with an ε₂ of 3.3 that is too damped to count as a plasmon. With such a loss a zero counts only if its width is under a fifth of its energy, and this one's width is 1.28 eV. The lowest zero that is sharp, or has little loss, is the plasmon at 16.57 eV.", "Up to 8 eV, the mean ε₂ of the transitions between bands has a local peak of 8.3 at 6.6 eV. For light polarised in the direction in which the crystal conducts best, the ε₂ of the transitions between bands is already over 1 at 0.3 eV, the lowest energy that is looked at, so no onset is given. A clear window, in which it stays under 1 just above the plasmon, is looked for only where the plasmon lies under 5 eV.", "Between 0.5 and 5 eV, a small sphere of it in water absorbs with its most prominent peak at 2.16 eV, where its cross-section for each volume is 41 μm² per μm³ and ε is −1.5 + 4.2i for the polarisation that absorbs most. The sphere's plasmon needs ε₁ near −3.5 and a small ε₂.", "From 6.77 eV to 7.74 eV, ε₁ is negative for one polarisation and positive for another, and that is the widest of several such stretches. But to count as hyperbolic it has to be larger in size than ε₂ in both, and no such range is 0.05 eV wide. Within that stretch it comes nearest at 6.96 eV, where ε is −0.52 + 6.9i nearly perpendicular to the bc plane and 0.71 + 8.1i at 7° from c."]}, "run_times": {"this_property": ["r²SCAN single point with independent-particle optics (12 atoms, 240 k-points, 120-point k-mesh for the optics, 187 bands, k·p interpolation between the k-points): 49 s on 16 vCPUs (AMD EPYC)."]}}